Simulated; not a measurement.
{"series": "Core levels of the products of the adsorption of the compounds MF3 on bare W(110)", "what_changes": "the central atom M", "about": "These values are gathered from the members' own records, and the series may have further members that aren't given here. A pair of members is compared in the methods that have both. The methods disagree on it if two put it in opposite orders, each by more than any stated margin, and it's otherwise too close to tell if one is within that margin. Signs are counted likewise. A percentage is null where the mean size is within the margin. Agreement between methods doesn't show that they're right.", "quantities": [{"quantity": "F 1s binding energy from the Fermi level, in eV", "methods_and_checks": ["Plane-wave PAW DFT in VASP 6.6.1, as the difference of total energies with and without a core hole, corrected on a surface for the hole's periodic images. Each functional takes the same structure, which r²SCAN+rVV10 in our DFT code relaxed, mostly from a learned potential's proposal. Each element's binding energies are tied to one measured line, so the functionals' agreement on their size shows little, and it's their changes between members that test them. The runs have a frozen core, and on our test molecules r²SCAN's 2p shifts of Al, Si, P and S were on average 6 to 7% larger than all-electron PySCF's, by up to 0.6 eV, and some metals' were off by as large a share or more. A small shift whose initial- and final-state parts nearly cancel can be off by a larger one. A member with unlike atoms of an element gives the sort that its note names. Unless the quantity names an element, that atom can be of another element from one member to the next, as the one that binds comes first. Outside metals each face has its own zero, its vacuum level, so a change of binding energy between faces includes that of their potentials, and spectra wouldn't show it as it stands. Members can differ in their site and coverage, and their own records have the known errors."], "members": [{"member": "NF3", "note": "1s of F, bonded to 3 W of the surface; its sort is unchecked against measurements", "r²SCAN": 685.02, "RPBE": 684.98, "PBEsol": 685.09}, {"member": "ClF3", "note": "1s of F, bonded to 3 W of the surface; its sort is unchecked against measurements", "r²SCAN": 684.79, "RPBE": 684.76, "PBEsol": 684.87}], "agreement": {"margin": 0.1, "all methods": {"on_each_member's_sign": {"agree": 2, "disagree": 0}, "on_each_pair's_order": {"agree": 1, "disagree": 0}}, "RPBE against r²SCAN": {"on_each_member's_sign": {"agree": 2, "disagree": 0}, "on_each_pair's_order": {"agree": 1, "disagree": 0}, "mean_difference": -0.035, "mean_absolute_difference_as_percent_of_the_mean_size": 0.0, "mean_absolute_difference_in_changes_between_members_as_percent_of_their_mean_size": 4.3}, "PBEsol against r²SCAN": {"on_each_member's_sign": {"agree": 2, "disagree": 0}, "on_each_pair's_order": {"agree": 1, "disagree": 0}, "mean_difference": 0.075, "mean_absolute_difference_as_percent_of_the_mean_size": 0.0, "mean_absolute_difference_in_changes_between_members_as_percent_of_their_mean_size": 4.3}}}, {"quantity": "shift of the named atom's line from the free molecule's, in eV", "methods_and_checks": ["Plane-wave PAW DFT in VASP 6.6.1, as the difference of total energies with and without a core hole, corrected on a surface for the hole's periodic images. Each functional takes the same structure, which r²SCAN+rVV10 in our DFT code relaxed, mostly from a learned potential's proposal. Each element's binding energies are tied to one measured line, so the functionals' agreement on their size shows little, and it's their changes between members that test them. The runs have a frozen core, and on our test molecules r²SCAN's 2p shifts of Al, Si, P and S were on average 6 to 7% larger than all-electron PySCF's, by up to 0.6 eV, and some metals' were off by as large a share or more. A small shift whose initial- and final-state parts nearly cancel can be off by a larger one. A member with unlike atoms of an element gives the sort that its note names. Unless the quantity names an element, that atom can be of another element from one member to the next, as the one that binds comes first. Outside metals each face has its own zero, its vacuum level, so a change of binding energy between faces includes that of their potentials, and spectra wouldn't show it as it stands. Members can differ in their site and coverage, and their own records have the known errors."], "members": [{"member": "NF3", "note": "1s of F, bonded to 3 W of the surface; counted from free NF3's F bonded to N; its sort is unchecked against measurements", "r²SCAN": -4.86, "RPBE": -4.93, "PBEsol": -4.76}, {"member": "ClF3", "note": "2p3/2 of Cl, bonded to 3 W of the surface; counted from free ClF3's Cl bonded to 3 F; its sort is unchecked against measurements", "r²SCAN": -8.24, "RPBE": -8.13, "PBEsol": -7.97}], "agreement": {"margin": 0.1, "all methods": {"on_each_member's_sign": {"agree": 2, "disagree": 0}, "on_each_pair's_order": {"agree": 1, "disagree": 0}}, "RPBE against r²SCAN": {"on_each_member's_sign": {"agree": 2, "disagree": 0}, "on_each_pair's_order": {"agree": 1, "disagree": 0}, "mean_difference": 0.02, "mean_absolute_difference_as_percent_of_the_mean_size": 1.4, "mean_absolute_difference_in_changes_between_members_as_percent_of_their_mean_size": 5.3}, "PBEsol against r²SCAN": {"on_each_member's_sign": {"agree": 2, "disagree": 0}, "on_each_pair's_order": {"agree": 1, "disagree": 0}, "mean_difference": 0.185, "mean_absolute_difference_as_percent_of_the_mean_size": 2.8, "mean_absolute_difference_in_changes_between_members_as_percent_of_their_mean_size": 5.0}}}, {"quantity": "shift from the substrate's own line, of a surface atom that the species has changed, in eV", "methods_and_checks": ["Plane-wave PAW DFT in VASP 6.6.1, as the difference of total energies with and without a core hole, corrected on a surface for the hole's periodic images. Each functional takes the same structure, which r²SCAN+rVV10 in our DFT code relaxed, mostly from a learned potential's proposal. Each element's binding energies are tied to one measured line, so the functionals' agreement on their size shows little, and it's their changes between members that test them. The runs have a frozen core, and on our test molecules r²SCAN's 2p shifts of Al, Si, P and S were on average 6 to 7% larger than all-electron PySCF's, by up to 0.6 eV, and some metals' were off by as large a share or more. A small shift whose initial- and final-state parts nearly cancel can be off by a larger one. A member with unlike atoms of an element gives the sort that its note names. Unless the quantity names an element, that atom can be of another element from one member to the next, as the one that binds comes first. Outside metals each face has its own zero, its vacuum level, so a change of binding energy between faces includes that of their potentials, and spectra wouldn't show it as it stands. Members can differ in their site and coverage, and their own records have the known errors."], "members": [{"member": "NF3", "note": "4f7/2 of surface W bonded to 10 W, and to N of the species; its sort is unchecked against measurements", "r²SCAN": -0.08, "RPBE": -0.09, "PBEsol": -0.08}, {"member": "ClF3", "note": "4f7/2 of surface W bonded to 10 W, and to F of the species; its sort is unchecked against measurements", "r²SCAN": -0.02, "RPBE": -0.02, "PBEsol": -0.01}], "agreement": {"margin": 0.1, "all methods": {"on_each_member's_sign": {"agree": 0, "disagree": 0, "too_close_to_tell": 2}, "on_each_pair's_order": {"agree": 0, "disagree": 0, "too_close_to_tell": 1}}, "RPBE against r²SCAN": {"on_each_member's_sign": {"agree": 0, "disagree": 0, "too_close_to_tell": 2}, "on_each_pair's_order": {"agree": 0, "disagree": 0, "too_close_to_tell": 1}, "mean_difference": -0.005, "mean_absolute_difference_as_percent_of_the_mean_size": null, "mean_absolute_difference_in_changes_between_members_as_percent_of_their_mean_size": null}, "PBEsol against r²SCAN": {"on_each_member's_sign": {"agree": 0, "disagree": 0, "too_close_to_tell": 2}, "on_each_pair's_order": {"agree": 0, "disagree": 0, "too_close_to_tell": 1}, "mean_difference": 0.005, "mean_absolute_difference_as_percent_of_the_mean_size": null, "mean_absolute_difference_in_changes_between_members_as_percent_of_their_mean_size": null}}}]}